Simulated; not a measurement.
{"film": "amorphous InGaZnO₄", "defect": "one added H", "series": "Added H atoms in amorphous InGaZnO₄, from site to site", "method": "Plane-wave PAW DFT in our DFT code, at the one k-point (¼, ¼, ¼) and at the film's own fixed lattice. r²SCAN found the structures, with the middle of a smooth cutoff at 330 eV in the searches and then at 540 eV. HSE06, DD-PBE0 and HISS are single points at those structures, at 510 eV. DD-PBE0 has 1/ε∞ = 0.276 of exact exchange, by the film's calculated ε∞, and HISS is a double range-separated hybrid. An even number of electrons was relaxed without spin, and then tested for a lower magnetic state in r²SCAN, but in the hybrids only at saddles with a narrow gap. \"HSE06, relaxed\" is no single point, but has each structure converged again in HSE06. At each charge DFT relaxed starting structures about the site, and for a full shell that stayed there a learned potential proposed more. The lowest form at the site was taken, which needn't be the lowest in the cell. Where hops were searched, it then settled, step by step, into any lower minimum that it reaches with its electrons kept, either over less than 0.2 eV or, if that minimum is no hop away, by a way no higher than its lowest hop. Values are for the settled form unless they say otherwise. H was searched throughout one sphere, of radius 3.5 Å about an O, so its forms lie at different places. At +1 it's a hydroxyl. At −1 it was searched as H⁻ on metal, and separately as a hydroxyl beside two electrons that metals trap within 4.2 Å of the H, and a level takes the lower of those in each method unless it says otherwise. That second search mostly began by drawing two metals together as the O between them made way. It had no learned potential, hops or settling, so how fast its form arises is unknown, and charge 0 wasn't started from it. A hop moves an O or H by over 1.5 Å to another site, or changes what an H is bonded to. It keeps any trapped electrons at every minimum and saddle on its way, and in r²SCAN has a barrier back of at least 0.15 eV. Its barrier is r²SCAN's highest saddle over the start, with no zero-point energy or correction for images. Where it has several, those within 0.1 eV of that one were tested too, and some lower ones, as where its prefactor is large. Its rate adds the waiting time over any of them that lengthens the wait by a quarter or more in some method. An untested one may still be the slowest. A rate is along that one way, and counts no time in any minimum but the start. A hop's end may fall further. A single hop may be undone, so these aren't the activation energies of diffusion. Climbing-image nudged elastic bands (NEBs) ran towards the likeliest neighbouring minima. A saddle was sought at each hump, and any that converged was relaxed down both sides, until saddles, or NEBs with no hump, joined the two ends, or a few rounds had run. The lowest hops found are given, with each sort of end in turn. Rates are from harmonic transition-state theory with quantum modes and no thermal expansion, times Skodje and Truhlar's tunnelling factor for a parabolic barrier. A prefactor is one saddle's rate divided by exp(−barrier/kT), so it includes the zero-point energy, which the barrier leaves out. Every method's rate has r²SCAN's prefactor, in which any other mode within 15 cm⁻¹ of zero counts as 15. The modes are the whole cell's, at the lower cutoff. Structures and charges are r²SCAN's. In, Ga and Zn count as bonded to O within 2.65, 2.35 and 2.5 Å, and to H within 2.45, 2.2 and 2.25. A bond to O is broken or made if it passes that by 0.15 Å on both sides. Coordinates are in Å from the O, the vacant site, the H or the middle of two H.", "film's_making": "The film is modelled by 8 cubic, periodic and stoichiometric cells of 168 atoms, with no surface and no hydrogen of their own. A learned potential cooled each from a melt, at 10 K/ps from 1,900 to 700 K, at no pressure. r²SCAN relaxed the cells to zero pressure, though a cube keeps a shear stress of about 1 GPa, and aged them: it put a vacancy (neutral, and +2) or a proton at each O, or a hydride beside each metal atom, relaxed, undid that and relaxed again, and kept any form that was over 0.04 eV lower with no O–O or metal–metal bond. A wider search can still find lower ones. A sputtered or ALD film isn't made so, and its structure may differ.", "known_errors": "At 34 sites r²SCAN's search was repeated with twice the effort and another seed. Of their 50 lowest barriers, 37 stayed within 0.05 eV. The rest moved by a median of 24%, and three several-fold, mostly as the defect began in another form. At the full cutoff and with opposite finite differences, 12 hops' r²SCAN prefactors moved by 0.08 of a decade (root mean square; 20%), but the harmonic approximation itself wasn't tested. Converged again in cells eight times as large, in r²SCAN at the lower cutoff, 61 barriers moved by 0.10 eV (root mean square; 12% of their mean), and most where the defect rearranges the film widely. Nine more had saddles whose filled level lay over r²SCAN's conduction edge or within 0.3 eV of it, and at least four of those ionised. Even with their electrons kept at the defect, the nine fell by 25% on average (17% in HSE06 at those structures), and two by over 75%. At the same structures, 31 r²SCAN barriers differed in VASP by 0.05 eV (root mean square; 6%). Against the RPA at the same structures, 36 barriers of defects with H were on average 12% lower in r²SCAN, and 7 to 8% in HSE06 and DD-PBE0, while HISS's scattered by 12%. For 24 of bare vacancies, the root mean square difference was 5% in HSE06 and DD-PBE0, 10% in r²SCAN and 14% in HISS. ", "lab_check": "We found no measurement of single hops in a film, or of H⁻'s, so only H⁺'s long-range diffusion was tested. For H⁺ in crystalline In₂O₃, HSE06's diffusivity at 450 °C was 6 times the measured one, within our bar of 30 times, but its activation energy was 44% (0.21 eV) too high, which misses our bar of 25%. In amorphous InGaZnO₄, HSE06's diffusivity (a geometric mean of eight cells) was off from four measured ones by a factor of 12 (from the logarithms' root mean square), within the bar of 30, being about 12 times too low at 100 °C and 19 times too high at 400. Its activation energy was 54% (0.44 eV) over the slope through those four, which misses the bar of 25%, and the other methods' were 46 to 68% over. The search was widened after the first comparison, in which HSE06 had a factor of 14 and 61%. The four are from one study, by way of a later paper's figure, of films rich in H whose ratio we took to be 1:1:1, and don't lie on one line: deuterium's slope up to 200 °C is 0.89 eV, and H's from 300 °C is 1.29. In crystalline ZnO, where we set no bar as measured slopes disagree, HSE06's diffusivity at 300 °C was about 85 times two measured ones, which traps may lower. Models of films' anneals and transistors' drift that were built on like calculations have missed their tests against measurements.", "cell": {"atoms": "In24 Ga24 Zn24 O96", "side_Å": 12.96, "film's_density_g/cm³": 5.84}, "site": "cell 4, site 106, an O that was chosen at random, apart from its cell's others", "charges": [{"charge": "+1", "start": {"hydrogen_is": "a hydroxyl", "hydrogen": [{"nearest_O_Å": 0.979, "next_O_Å": 2.11, "between_those_O_Å": 3.01, "nearest_O's_metals": "Zn at 2.00 Å (4 O), Zn at 2.15 Å (4 O), In at 2.18 Å (6 O)", "Bader_charge_e": 0.6}]}, "search": "29 relaxations at neighbouring places, 27 NEBs and 37 saddles", "hops": [{"hop": "the proton moves to another O", "saddles_on_the_way": 2, "at_the_highest": "a rearrangement on the way", "H_moves_Å": [1.73], "film's_change": {"furthest_move": "Zn by 1.73 Å", "move_over_0.5_Å": "3 Zn, 2 O and 1 In", "bonds_broken": "2 In–O and 4 Zn–O", "bonds_made": "4 Zn–O"}, "saddle": {"its_unstable_mode_moves_most": "H", "hydrogen": [{"nearest_O_Å": 0.972, "next_O_Å": 2.08, "between_those_O_Å": 2.71, "nearest_O's_metals": "Zn at 1.97 Å (4 O), In at 2.12 Å (5 O)", "Bader_charge_e": 0.58}], "atoms_within_3.5_Å_of_the_moving_H_xyz": "H 0.00 0.00 0.00; O 0.21 -0.93 0.19; O 1.42 1.26 -0.86; Zn 2.14 -0.56 -0.03; O -2.46 -0.32 -0.11; In -1.30 -1.99 -0.86; Zn -2.00 -0.30 1.77; Zn -2.34 1.56 -0.89; O -1.13 1.01 2.69; In 0.69 1.47 -2.90; O -1.36 1.72 -2.52", "imaginary_wavenumber_cm⁻¹": 24}, "end": {"hydrogen_is": "a hydroxyl", "hydrogen": [{"nearest_O_Å": 1.004, "next_O_Å": 1.7, "between_those_O_Å": 2.7, "nearest_O's_metals": "Ga at 1.85 Å (4 O), In at 2.17 Å (5 O)", "Bader_charge_e": 0.64}]}, "end_over_the_start_eV": {"r²SCAN": 0.36, "HSE06": 0.34, "DD-PBE0": 0.36, "HISS": 0.4, "HSE06, relaxed": 0.33}, "barrier_eV": {"r²SCAN": 0.64, "HSE06": 0.67, "DD-PBE0": 0.7, "HISS": 0.78, "HSE06, relaxed": 0.67}, "barrier's_range_across_methods": {"eV": 0.15, "percent_of_their_mean": 21}, "zero-point_change_eV": -0.06, "rates": {"100 °C": {"prefactor_THz": 430.0, "log10_of_the_rate_per_second": {"r²SCAN": 6.0, "HSE06": 5.6, "DD-PBE0": 5.2, "HISS": 4.1, "HSE06, relaxed": 5.6}, "range_in_decades": 2.0, "H's_rate_over_D's": 1.0}, "250 °C": {"prefactor_THz": 390.0, "log10_of_the_rate_per_second": {"r²SCAN": 8.5, "HSE06": 8.1, "DD-PBE0": 7.9, "HISS": 7.0, "HSE06, relaxed": 8.1}, "range_in_decades": 1.4, "H's_rate_over_D's": 1.0}, "400 °C": {"prefactor_THz": 370.0, "log10_of_the_rate_per_second": {"r²SCAN": 9.8, "HSE06": 9.5, "DD-PBE0": 9.3, "HISS": 8.7, "HSE06, relaxed": 9.6}, "range_in_decades": 1.1, "H's_rate_over_D's": 1.0}}}, {"hop": "the proton moves to another O", "saddles_on_the_way": 2, "H_moves_Å": [1.8], "film's_change": {"furthest_move": "Zn by 1.31 Å", "move_over_0.5_Å": "2 Zn, 1 Ga and 2 O", "bonds_broken": "1 In–O, 1 Ga–O and 3 Zn–O", "bonds_made": "1 Ga–O and 2 Zn–O"}, "saddle": {"its_unstable_mode_moves_most": "H", "hydrogen": [{"nearest_O_Å": 1.231, "next_O_Å": 1.26, "between_those_O_Å": 2.48, "nearest_O's_metals": "Ga at 1.91 Å (4 O), Zn at 1.99 Å (4 O), Zn at 2.12 Å (4 O)", "Bader_charge_e": 0.62}], "atoms_within_3.5_Å_of_the_moving_H_xyz": "H 0.00 0.00 0.00; O 0.16 -0.05 1.22; O 0.03 -0.20 -1.25; Ga 0.34 -2.14 -1.10; Zn 2.08 -0.56 1.17; Zn -1.19 -1.67 1.47; O -2.39 -0.74 0.34; Ga -0.38 1.63 1.96; Zn 1.72 0.74 -1.92; O 1.92 -1.86 -0.31; O -1.45 2.34 0.70; O 2.73 0.94 -0.06; O -0.80 -2.99 0.04; Zn -2.87 1.16 0.21; In -1.67 -0.51 -2.56", "imaginary_wavenumber_cm⁻¹": 1020}, "end": {"hydrogen_is": "a hydroxyl", "hydrogen": [{"nearest_O_Å": 1.001, "next_O_Å": 1.81, "between_those_O_Å": 2.78, "nearest_O's_metals": "Ga at 1.95 Å (4 O), Zn at 2.03 Å (4 O), Zn at 2.25 Å (4 O)", "Bader_charge_e": 0.62}]}, "end_over_the_start_eV": {"r²SCAN": 0.83, "HSE06": 0.82, "DD-PBE0": 0.82, "HISS": 0.85, "HSE06, relaxed": 0.82}, "barrier_eV": {"r²SCAN": 1.0, "HSE06": 1.04, "DD-PBE0": 1.06, "HISS": 1.14, "HSE06, relaxed": 1.04}, "barrier's_range_across_methods": {"eV": 0.14, "percent_of_their_mean": 14}, "zero-point_change_eV": -0.16, "rates": {"100 °C": {"prefactor_THz": 4700.0, "log10_of_the_rate_per_second": {"r²SCAN": 2.2, "HSE06": 1.6, "DD-PBE0": 1.4, "HISS": 0.2, "HSE06, relaxed": 1.6}, "range_in_decades": 2.0, "H's_rate_over_D's": 2.8}, "250 °C": {"prefactor_THz": 1600.0, "log10_of_the_rate_per_second": {"r²SCAN": 5.6, "HSE06": 5.2, "DD-PBE0": 5.0, "HISS": 4.2, "HSE06, relaxed": 5.2}, "range_in_decades": 1.4, "H's_rate_over_D's": 2.4}, "400 °C": {"prefactor_THz": 880.0, "log10_of_the_rate_per_second": {"r²SCAN": 7.5, "HSE06": 7.2, "DD-PBE0": 7.0, "HISS": 6.4, "HSE06, relaxed": 7.2}, "range_in_decades": 1.1, "H's_rate_over_D's": 2.1}}}, {"hop": "the proton moves to another O", "saddles_on_the_way": 2, "H_moves_Å": [1.98], "film's_change": {"furthest_move": "Ga by 1.19 Å", "move_over_0.5_Å": "1 Ga, 4 Zn, 1 In and 2 O", "bonds_broken": "2 In–O, 1 Ga–O and 3 Zn–O", "bonds_made": "1 Ga–O and 3 Zn–O"}, "saddle": {"its_unstable_mode_moves_most": "H", "hydrogen": [{"nearest_O_Å": 1.231, "next_O_Å": 1.25, "between_those_O_Å": 2.46, "nearest_O's_metals": "Ga at 1.85 Å (4 O), Zn at 2.00 Å (4 O), Zn at 2.05 Å (4 O)", "Bader_charge_e": 0.61}], "atoms_within_3.5_Å_of_the_moving_H_xyz": "H 0.00 0.00 0.00; O -0.98 -0.29 0.68; O 0.90 0.06 -0.86; Ga 1.40 -1.81 -0.68; In -0.64 -0.12 -2.32; Zn 0.05 -1.33 2.04; Zn -1.76 1.61 0.69; O -1.69 1.43 -1.38; Ga -2.30 -1.36 -0.05; O 1.29 0.13 2.37; O 0.28 -2.64 0.53; O -0.22 2.61 1.22; O -1.91 -1.78 -1.81; Zn 2.78 1.07 -1.31; Ga 0.76 1.88 2.58; O 2.98 -1.44 0.09; O 0.85 -2.27 -2.36; Zn 3.00 -0.28 1.72", "imaginary_wavenumber_cm⁻¹": 1017}, "end": {"hydrogen_is": "a hydroxyl", "hydrogen": [{"nearest_O_Å": 0.986, "next_O_Å": 1.96, "between_those_O_Å": 2.91, "nearest_O's_metals": "Ga at 1.88 Å (4 O), Zn at 2.07 Å (4 O), Zn at 2.14 Å (5 O)", "Bader_charge_e": 0.61}]}, "end_over_the_start_eV": {"r²SCAN": 0.9, "HSE06": 0.93, "DD-PBE0": 0.95, "HISS": 1.02, "HSE06, relaxed": 0.86}, "barrier_eV": {"r²SCAN": 1.13, "HSE06": 1.16, "DD-PBE0": 1.19, "HISS": 1.3, "HSE06, relaxed": 1.15}, "barrier's_range_across_methods": {"eV": 0.17, "percent_of_their_mean": 14}, "zero-point_change_eV": -0.17, "rates": {"100 °C": {"prefactor_THz": 26000.0, "log10_of_the_rate_per_second": {"r²SCAN": 1.2, "HSE06": 0.8, "DD-PBE0": 0.4, "HISS": -1.1, "HSE06, relaxed": 0.9}, "range_in_decades": 2.3, "H's_rate_over_D's": 4.4}, "250 °C": {"prefactor_THz": 6500.0, "log10_of_the_rate_per_second": {"r²SCAN": 4.9, "HSE06": 4.7, "DD-PBE0": 4.4, "HISS": 3.3, "HSE06, relaxed": 4.7}, "range_in_decades": 1.6, "H's_rate_over_D's": 3.0}, "400 °C": {"prefactor_THz": 3200.0, "log10_of_the_rate_per_second": {"r²SCAN": 7.0, "HSE06": 6.8, "DD-PBE0": 6.6, "HISS": 5.8, "HSE06, relaxed": 6.9}, "range_in_decades": 1.3, "H's_rate_over_D's": 2.4}}, "notes": ["Its prefactor is unusually large, as the modes are much softer at the saddle. The harmonic rate may be too high, or another of its saddles may limit it."]}]}, {"charge": "−1", "start": {"hydrogen_is": "H on metal", "hydrogen": [{"nearest_O_Å": 2.511, "its_metals": "Ga at 1.67 Å (4 O), Zn at 1.72 Å (3 O)", "Bader_charge_e": -0.46}]}, "search": "22 relaxations at neighbouring places, 16 NEBs and 19 saddles", "ionising": "It can give electrons to the conduction band, as it becomes a hydroxyl. In r²SCAN the lowest such way found has its top 1.69 eV over the start. That is only an upper bound, and has no rate, since the band lies well over its true edge at this k-point.", "hops": [{"hop": "H moves among the metals", "saddles_on_the_way": 2, "H_moves_Å": [3.55], "film's_change": {"furthest_move": "O by 1.79 Å", "move_over_0.5_Å": "3 O and 4 Zn", "bonds_broken": "1 In–O and 6 Zn–O", "bonds_made": "7 Zn–O"}, "saddle": {"its_unstable_mode_moves_most": "H", "hydrogen": [{"nearest_O_Å": 2.495, "its_metals": "Zn at 1.66 Å (4 O)", "Bader_charge_e": -0.45}], "atoms_within_3.5_Å_of_the_moving_H_xyz": "H 0.00 0.00 0.00; Zn -1.25 -1.07 0.23; O -1.66 0.19 1.85; Zn -1.44 1.89 0.91; O 0.11 -2.37 -1.05; Zn 1.84 -1.36 -1.28; O 1.41 0.35 -2.23; Ga 2.45 0.38 1.38; Ga -0.28 -0.55 2.82; O 1.12 0.71 2.64; O -2.47 -1.07 -1.42; O 2.58 1.76 0.23; O 2.84 -1.24 0.66; O 0.04 3.12 0.75; O 0.29 -2.25 2.37; Zn -2.35 0.75 -2.18; Ga 2.29 1.79 -1.57; O -2.44 2.29 -0.92", "imaginary_wavenumber_cm⁻¹": 143}, "end": {"hydrogen_is": "H on metal", "hydrogen": [{"nearest_O_Å": 2.499, "its_metals": "Zn at 1.79 Å (4 O), Zn at 1.85 Å (4 O), Zn at 2.07 Å (4 O)", "Bader_charge_e": -0.47}]}, "end_over_the_start_eV": {"r²SCAN": 0.62, "HSE06": 0.47, "DD-PBE0": 0.45, "HISS": 0.4, "HSE06, relaxed": 0.47}, "barrier_eV": {"r²SCAN": 0.94, "HSE06": 0.84, "DD-PBE0": 0.82, "HISS": 0.8, "HSE06, relaxed": 0.83}, "barrier's_range_across_methods": {"eV": 0.14, "percent_of_their_mean": 16}, "zero-point_change_eV": -0.04, "rates": {"100 °C": {"prefactor_THz": 280.0, "log10_of_the_rate_per_second": {"r²SCAN": 1.8, "HSE06": 3.1, "DD-PBE0": 3.3, "HISS": 3.6, "HSE06, relaxed": 3.2}, "range_in_decades": 1.9, "H's_rate_over_D's": 1.5}, "250 °C": {"prefactor_THz": 250.0, "log10_of_the_rate_per_second": {"r²SCAN": 5.3, "HSE06": 6.3, "DD-PBE0": 6.5, "HISS": 6.7, "HSE06, relaxed": 6.4}, "range_in_decades": 1.3, "H's_rate_over_D's": 1.3}, "400 °C": {"prefactor_THz": 240.0, "log10_of_the_rate_per_second": {"r²SCAN": 7.3, "HSE06": 8.1, "DD-PBE0": 8.2, "HISS": 8.4, "HSE06, relaxed": 8.2}, "range_in_decades": 1.0, "H's_rate_over_D's": 1.3}}}, {"hop": "from H on metal to a hydroxyl", "saddles_on_the_way": 1, "H_moves_Å": [2.8], "film's_change": {"furthest_move": "Ga by 0.66 Å", "move_over_0.5_Å": "1 Ga", "bonds_broken": "1 Ga–O"}, "saddle": {"its_unstable_mode_moves_most": "H", "hydrogen": [{"nearest_O_Å": 1.296, "next_O_Å": 2.61, "between_those_O_Å": 2.97, "nearest_O's_metals": "Zn at 1.95 Å (4 O), Zn at 1.96 Å (4 O), Ga at 2.05 Å (4 O)", "Bader_charge_e": 0.05}], "atoms_within_3.5_Å_of_the_moving_H_xyz": "H 0.00 0.00 0.00; O 0.57 -0.20 1.15; Ga -0.22 1.64 0.73; Zn -0.91 0.25 -1.68; Zn -0.78 -1.52 1.67; O -0.83 -2.47 -0.14; Zn 2.38 -0.84 0.80; O 2.00 -1.91 -0.80; O 0.56 -0.39 -2.82; O -0.20 3.16 -0.34; O -2.79 -0.81 -1.43; O -1.57 2.07 2.00; O -2.56 -0.91 1.93; O 0.99 2.47 2.04; Ga 0.72 -3.32 -0.62", "imaginary_wavenumber_cm⁻¹": 1406}, "end": {"hydrogen_is": "a hydroxyl", "hydrogen": [{"nearest_O_Å": 1.016, "next_O_Å": 1.55, "between_those_O_Å": 2.56, "nearest_O's_metals": "Zn at 1.96 Å (4 O), Zn at 2.05 Å (4 O), In at 2.24 Å (5 O)", "Bader_charge_e": 0.62}], "trapped_electrons": {"of_the_highest_filled_level": "Ga with 3 O has 29% (and gains 0.91 e), Zn with 3 O has 15% (and gains 0.28 e)", "closest_of_those_metals": "Ga–Zn at 2.55 Å, against 3.28 in the perfect film"}}, "end_over_the_start_eV": {"r²SCAN": 0.42, "HSE06": 0.36, "DD-PBE0": 0.37, "HISS": 0.46, "HSE06, relaxed": 0.36}, "barrier_eV": {"r²SCAN": 1.75, "HSE06": 1.82, "DD-PBE0": 1.87, "HISS": 2.11, "HSE06, relaxed": 1.8}, "barrier's_range_across_methods": {"eV": 0.35, "percent_of_their_mean": 19}, "zero-point_change_eV": -0.09, "rates": {"100 °C": {"prefactor_THz": 4800.0, "log10_of_the_rate_per_second": {"HSE06": -8.8, "DD-PBE0": -9.6, "HISS": -12.8, "HSE06, relaxed": -8.7}, "range_in_decades": 4.1, "H's_rate_over_D's": 5.7}, "250 °C": {"prefactor_THz": 1000.0, "log10_of_the_rate_per_second": {"HSE06": -2.5, "DD-PBE0": -3.0, "HISS": -5.3, "HSE06, relaxed": -2.4}, "range_in_decades": 2.9, "H's_rate_over_D's": 2.4}, "400 °C": {"prefactor_THz": 600.0, "log10_of_the_rate_per_second": {"HSE06": 1.2, "DD-PBE0": 0.8, "HISS": -1.0, "HSE06, relaxed": 1.3}, "range_in_decades": 2.3, "H's_rate_over_D's": 1.9}}, "notes": ["At the saddle, in r²SCAN, the highest filled level lies over the conduction edge or within 0.3 eV of it, so in a larger cell the band may take its electrons."]}]}], "note_on_the_runs": "A run of rough relaxations has up to four, with the time of all and the steps of the longest.", "run_times": ["rough r²SCAN relaxations of a search, in our DFT code, 6 runs (169 atoms): 354 to 1,958 s each on 4 vCPUs (AMD EPYC, Intel Xeon).", "rough r²SCAN relaxations of a search, in our DFT code, 9 runs (169 atoms): 66 to 424 s each on 8 vCPUs (AMD EPYC, Intel Xeon).", "rough r²SCAN bands, with their saddles and descents, in our DFT code, 43 runs (169 atoms): 105 to 3,414 s each on 8 vCPUs (AMD EPYC, Intel Xeon).", "r²SCAN saddle search and single point, in our DFT code, 6 runs (169 atoms): 307 to 1,253 s each on 8 vCPUs (AMD EPYC, Intel Xeon).", "single points in HSE06, DD-PBE0, HISS, with the search for lower states, in our DFT code, 5 runs (169 atoms): 37 to 44 s each on one H200.", "HSE06 saddle search and single point, in our DFT code, 3 runs (169 atoms): 27 to 39 s each on one H200.", "r²SCAN relaxation and single point, in our DFT code, 5 runs (169 atoms): 206 to 253 s each on 8 vCPUs (AMD EPYC).", "single points in HSE06, DD-PBE0, HISS, with the search for lower states, in our DFT code, 5 runs (169 atoms): 42 to 106 s each on one H100.", "HSE06 relaxation and single point, in our DFT code, 2 runs (169 atoms): 20 to 22 s each on one H200.", "the whole cell's rough r²SCAN force constants, by finite differences, in our DFT code, 4 runs (169 atoms): 179 to 204 s each on one H200.", "HSE06 relaxation and single point, in our DFT code, 3 runs (169 atoms): 24 to 32 s each on one H100.", "HSE06 saddle search and single point, in our DFT code, 2 runs (169 atoms): 28 to 31 s each on one H100.", "the whole cell's rough r²SCAN force constants, by finite differences, in our DFT code, 5 runs (169 atoms): 192 to 216 s each on one H100.", "single points in r²SCAN, HSE06, DD-PBE0, HISS, with the search for lower states, in our DFT code, 4 runs (169 atoms): 41 to 44 s each on one H100."]}